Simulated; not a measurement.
{"formula": "VB4O7", "space_group": "Cmcm", "property": "altermagnetism and spin splitting", "method": {"name": "r²SCAN+U (U = 1 eV on V)", "program": "dft", "known_error": "Its classing of a given order agreed with a second analysis for all 137 antiferromagnets in our tests, so it is as sure as the calculated order and structure."}, "notes": ["These values belong to the calculated collinear order, which may well not be the real one, and another order would have others.", "In the calculated order, spins are opposed in half of the V–V pairs at 4.05 Å and in half at 4.26 Å. The real crystal's pattern can be another.", "The remaining notes are on the crystal's structure and ground state.", "In our tests on oxides, the gap in r²SCAN with a U missed measured ones by 0.5 eV on average, and was about as often too wide as too narrow.", "r²SCAN+U can choose the wrong magnetic order, or give one to a crystal that really has none."], "values": {"is_altermagnet": false, "largest_spin_moment_within_a_sphere_μB": 2.26}, "structure": {"cell": {"a": 10.969, "b": 6.434, "c": 5.266}, "sites": [["V", "4c", 0, 0.2393, 0.25], ["B", "8e", 0.2056, 0, 0], ["B", "8g", 0.1174, 0.6906, 0.25], ["O", "4c", 0, 0.5801, 0.25], ["O", "8g", 0.2193, 0.5249, 0.25], ["O", "16h", 0.131, 0.1824, 0.5269]], "relaxed_in": "r²SCAN+U (U = 1 eV on V)", "starting_structure": "a calculated one from the Alexandria database"}, "ground_state": {"method": "r²SCAN+U", "program": "dft", "energy_above_hull_meV_per_atom": 45, "magnetic_order": "antiferromagnetic"}, "notes_on_the_results": {"notes": ["It isn't an altermagnet, since a translation takes one spin's atoms to the other's, which makes the two spins' bands the same at every k-point. None of the orders that were searched is one."]}}